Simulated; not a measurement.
{"material": "amorphous B₄₆Si₄₀C₁₄ at 2.492 g/cm³", "nominal_atomic_percent": {"B": 46.0, "C": 14.0, "Si": 40.0}, "how_its_cells_were_made": "Learned potentials (NEPs) cooled 6 melts of about 100 atoms (starting temperature 2900 to 3400 K) at 6.3 to 110 K/ps, at the stated density. Of several coolings of each, the amorphous one of lowest energy was annealed by the learned potential PET-MAD. The amorphous ones were 5 from NEP89 and 1 from the NEP fitted to PBEsol. VASP, in r²SCAN+rVV10 without spin, then relaxed each glass's atoms at 0 K. Springs hindered gas molecules from forming while it was hot. The density is an input. So fast a quench leaves far more dangling bonds than a real film has, and the composition may really crystallise or unmix.", "cells": 6, "density": {"method": "It's an input.", "g_per_cm3": 2.49}, "pressure": {"method": "The static pressure at that density, in r²SCAN+rVV10 by our DFT code.", "known_error": "It was within 1.5 GPa of VASP's in 19 films. It depends on the quench, and isn't a prediction of a deposited film's stress.", "gpa": -2.1}, "thermal_conductivity": {"method": "Calculated by the harmonic theory of Allen and Feldman, in r²SCAN+rVV10 without spin, by our plane-wave PAW DFT code. That relaxed each cell's atoms again at its volume, to 0.003 eV/Å, and found its force constants by perturbation theory, at 500 eV and the k-point (¼, ¼, ¼). They were interpolated to 4×4×4 wavevectors. The long-ranged forces of the Born charges are left out in every cell, where the filled and empty levels at that k-point, which may be a defect's, lie within 0.5 eV, and the levels there are smeared by 0.05 eV. A mode's diffusivity sums its couplings to the others by the heat flux, and we gave that sum's delta function a Gaussian's standard deviation of 1.5 to 1.6 meV, which is four spacings of the lower half of the modes. The modes have Bose–Einstein statistics, and the structure is frozen at every temperature. Anharmonicity, the long free paths of sound waves, any electrons' heat and a film's interfaces are left out.", "known_error": "It failed its check, and can read far too low. For 17 films of silicon nitride, silicon and carbon at room temperature, it gave a median 0.7 of the measured value, and 0.4 to 1.0 for eight in ten. It told them apart no better than one constant does. Hydrogenated silicon came out at a third of the measured value, and a bulk diamond-like carbon at under a tenth. Three carbon films read 0.8 to 1.5 at room temperature, and 0.4 to 0.9 at 100 K.", "numerical_tests": "In tests on ten networks' cells, more k-points moved the value at 300 K by 1% or less, and the Born charges' forces by up to 3%. Twice the atoms raised silicon's by 11%. VASP's force constants, with our own sum, agreed within about 1% in one cell.", "cautions": ["Some of these results are doubtful; see the notes after them."], "at_300_k_w_per_m_k": 0.913, "its_standard_error_over_the_cells": 0.02, "by_cell_at_300_k_w_per_m_k": {"1": 0.896, "2": 0.911, "3": 1.0, "4": 0.905, "5": 0.882, "6": 0.883}, "thermal_diffusivity_at_300_k_mm2_per_s": 0.418, "by_temperature_w_per_m_k": {"100 K": 0.427, "150 K": 0.629, "200 K": 0.763, "250 K": 0.852, "300 K": 0.913, "400 K": 0.985, "500 K": 1.02, "600 K": 1.05}, "notes_on_the_results": {"cautions": ["In cell 3, halving or doubling the Gaussian changes the value at 300 K by 12%.", "In every cell, halving or doubling the Gaussian changes the value at 100 K by 13 to 24%."]}}, "minimum_thermal_conductivity": {"method": "Cahill and Pohl's formula, for comparison, with the speeds of sound from Voigt's averages of VASP's r²SCAN+rVV10 elastic constants. For those a learned potential proposed how the ions follow a strain.", "known_error": "For 17 films, the value at 300 K was a median 0.75 of the measured one, and 0.55 to 1.5 for eight in ten. It told them apart no better than one constant does.", "longitudinal_and_transverse_speeds_km_per_s": [9.54, 5.59], "at_300_k_w_per_m_k": 1.5, "at_high_temperature_w_per_m_k": 2.2}, "thermodynamics": {"method": "Our harmonic sums over the same r²SCAN+rVV10 modes of our DFT code, at constant volume.", "known_error": "They weren't checked against measurements. They leave out anharmonicity, expansion, the glass transition and the configurational entropy.", "heat_capacity_j_per_g_k": {"100 K": 0.24, "150 K": 0.437, "200 K": 0.612, "250 K": 0.758, "300 K": 0.875, "400 K": 1.04, "500 K": 1.14, "600 K": 1.21}, "vibrational_entropy_at_300_k_j_per_k_and_mole_of_atoms": 12.5, "zero_point_energy_mev_per_atom": 94.7}, "vibrations": {"method": "Our sums over the same harmonic r²SCAN+rVV10 modes and Allen–Feldman diffusivities of our DFT code, with the cells pooled. A participation ratio is 1 where all atoms share a mode's energy equally.", "known_error": "They weren't checked against measurements. In four cells of various glasses, VASP's wavenumbers agreed within about 5 cm⁻¹ (root mean square). So small a cell describes the lowest band poorly, and overstates a localised mode's participation ratio.", "columns": ["per cent of the modes", "their mean diffusivity in mm²/s", "per cent of the conductivity at 300 K", "their mean participation ratio at Γ"], "by_wavenumber_per_cm": {"0 to 100": [1.4, 2.135, 11.1, 0.17], "100 to 200": [10.4, 0.744, 28.2, 0.29], "200 to 300": [14.3, 0.539, 26.1, 0.36], "300 to 400": [13.7, 0.421, 17.6, 0.39], "400 to 500": [13.7, 0.277, 10.0, 0.38], "500 to 600": [11.1, 0.156, 3.8, 0.3], "600 to 700": [9.9, 0.098, 1.7, 0.23], "700 to 800": [9.5, 0.071, 1.0, 0.18], "800 to 900": [6.8, 0.042, 0.3, 0.12], "900 to 1000": [4.9, 0.026, 0.1, 0.09], "1000 to 1100": [2.6, 0.017, 0.0, 0.06], "1100 to 1200": [1.1, 0.008, 0.0, 0.05], "1200 to 1300": [0.3, 0.001, 0.0, 0.03], "1300 to 1400": [0.1, 0.0, 0.0, 0.02]}}, "run_times": ["r²SCAN+rVV10 relaxation, perturbation theory and Allen–Feldman sums in our DFT code, 6 runs (100 atoms): 375 to 606 s each on 16 vCPUs (AMD EPYC, Intel Xeon)."]}